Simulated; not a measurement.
{"material": "amorphous As₃₈Ge₂₂Te₄₀", "nominal_atomic_percent": {"As": 38.0, "Ge": 22.0, "Te": 40.0}, "how_its_cells_were_made": "A learned potential (a NEP) cooled 6 melts of about 100 atoms (starting temperature 1200 K) at 0.7 K/ps, under 0.3 GPa, and another, PET-MAD, annealed them. VASP, in r²SCAN+rVV10 without spin, then relaxed each glass's atoms and volume at 0 K. The melts were cooled under a load, which was chosen to bring six trial glasses near their measured densities. So fast a quench leaves more disorder than a real glass has, and the composition may really crystallise or unmix.", "cells": 6, "density": {"method": "The volume that VASP's r²SCAN+rVV10 gave after the learned potential's quench.", "known_error": "It was about 4% under the measured density in 32 chalcogenide glasses and films.", "g_per_cm3": 5.2}, "thermal_conductivity": {"method": "Calculated by the harmonic theory of Allen and Feldman, in r²SCAN+rVV10 without spin, by our plane-wave PAW DFT code. That relaxed each cell's atoms again at its volume, to 0.003 eV/Å, and found its force constants by perturbation theory, at 300 eV and Γ. They were interpolated to 4×4×4 wavevectors, with the long-ranged forces of the Born charges. Those forces are left out in cells 1, 2 and 5, where the filled and empty levels at that k-point, which may be a defect's, lie within 0.5 eV, and the levels there are smeared by 0.05 eV. A mode's diffusivity sums its couplings to the others by the heat flux, and we gave that sum's delta function a Gaussian's standard deviation of 0.35 to 0.38 meV, which is four spacings of the lower half of the modes. The modes have Bose–Einstein statistics, and the structure is frozen at every temperature. Anharmonicity, the long free paths of sound waves, any electrons' heat and a film's interfaces are left out.", "known_error": "It usually reads low, and it failed its check on changes. For about 35 chalcogenide glasses and films at room temperature, it gave a median of about 0.75 of the measured value, and 0.6 to 1.15 for eight in ten. Most bulk selenides read about 0.7, as did Ge₂Sb₂Te₅, the best-measured film, while one laboratory's films and two Te-rich glasses mostly read high. It followed the changes among bulk Ge–Ga–Se glasses, but among like tellurides it did worse than assuming none. Other temperatures are unchecked, and many such glasses soften or crystallise below 600 K.", "numerical_tests": "In tests on about ten chalcogenide cells, another k-point moved the value at 300 K by up to 4%, and the recommended 500 eV by about 1% at most. Leaving out the Born charges' forces lowered it by 2 to 6%. VASP's force constants, with our own sum, gave 7% more in one cell. Twice the atoms moved GeSe₂'s by −1 ± 3%.", "at_300_k_w_per_m_k": 0.14, "its_standard_error_over_the_cells": 0.004, "by_cell_at_300_k_w_per_m_k": {"1": 0.148, "2": 0.129, "3": 0.149, "4": 0.128, "5": 0.137, "6": 0.151}, "thermal_diffusivity_at_300_k_mm2_per_s": 0.107, "by_temperature_w_per_m_k": {"100 K": 0.129, "150 K": 0.135, "200 K": 0.138, "250 K": 0.139, "300 K": 0.14, "400 K": 0.141, "500 K": 0.141, "600 K": 0.141}}, "minimum_thermal_conductivity": {"method": "Cahill and Pohl's formula, for comparison, with the speeds of sound from Voigt's averages of VASP's r²SCAN+rVV10 elastic constants. For those a learned potential proposed how the ions follow a strain.", "known_error": "It reads high. For about 35 chalcogenides, the value at 300 K was a median 1.3 times the measured one, and 1.1 to 2.1 for eight in ten. Such cells' Young's moduli average about 14% under the measured ones, so the speeds are probably a little low.", "longitudinal_and_transverse_speeds_km_per_s": [2.41, 1.29], "at_300_k_w_per_m_k": 0.28, "at_high_temperature_w_per_m_k": 0.28}, "thermodynamics": {"method": "Our harmonic sums over the same r²SCAN+rVV10 modes of our DFT code, at constant volume.", "known_error": "They weren't checked against measurements. They leave out anharmonicity, expansion, the glass transition and the configurational entropy.", "heat_capacity_j_per_g_k": {"100 K": 0.192, "150 K": 0.224, "200 K": 0.239, "250 K": 0.246, "300 K": 0.251, "400 K": 0.255, "500 K": 0.257, "600 K": 0.258}, "vibrational_entropy_at_300_k_j_per_k_and_mole_of_atoms": 43.1, "zero_point_energy_mev_per_atom": 23.9}, "vibrations": {"method": "Our sums over the same harmonic r²SCAN+rVV10 modes and Allen–Feldman diffusivities of our DFT code, with the cells pooled. A participation ratio is 1 where all atoms share a mode's energy equally.", "known_error": "They weren't checked against measurements. In four cells of various glasses, VASP's wavenumbers agreed within about 5 cm⁻¹ (root mean square). So small a cell describes the lowest band poorly, and overstates a localised mode's participation ratio.", "columns": ["per cent of the modes", "their mean diffusivity in mm²/s", "per cent of the conductivity at 300 K", "their mean participation ratio at Γ", "per cent of the infrared intensity at Γ, by the Born charges of cells 3, 4 and 6"], "by_wavenumber_per_cm": {"0 to 20": [2.2, 0.512, 11.2, 0.29, 0.5], "20 to 40": [9.2, 0.285, 25.4, 0.4, 2.9], "40 to 60": [12.4, 0.201, 24.1, 0.4, 5.6], "60 to 80": [12.7, 0.149, 18.1, 0.44, 7.2], "80 to 100": [9.8, 0.102, 9.6, 0.41, 7.1], "100 to 120": [6.0, 0.059, 3.4, 0.27, 7.3], "120 to 140": [4.5, 0.027, 1.1, 0.16, 7.0], "140 to 160": [4.8, 0.019, 0.8, 0.11, 8.4], "160 to 180": [5.7, 0.018, 0.9, 0.11, 9.0], "180 to 200": [7.4, 0.02, 1.4, 0.12, 12.8], "200 to 220": [8.9, 0.023, 1.8, 0.15, 13.2], "220 to 240": [8.6, 0.019, 1.5, 0.14, 9.8], "240 to 260": [5.7, 0.013, 0.6, 0.09, 6.9], "260 to 280": [2.0, 0.006, 0.1, 0.05, 2.2], "280 to 300": [0.1, 0.0, 0.0, 0.03, 0.0]}}, "dielectric_response": {"method": "Perturbation theory in r²SCAN+rVV10 by our DFT code, on one shifted k-point, with the ions' part from the harmonic modes at Γ. One soft mode can dominate that part in a cell, so these are medians over cells 3, 4 and 6.", "known_error": "These weren't checked against measurements, and defect levels in a quenched cell's gap can inflate them. In 99 chalcogenide cells the electronic constant was a median 6% above that of a method in VASP, and the static one 9%. In cells 3, 4 and 6, the program warned that the k-points may be too few for this response.", "electronic_dielectric_constant": 15.1, "static_dielectric_constant": 22.5, "mean_born_charges_e": {"As": 0.18, "Ge": 1.87, "Te": -1.12}}, "run_times": ["r²SCAN+rVV10 relaxation, perturbation theory and Allen–Feldman sums in our DFT code, 3 runs (100 atoms): 1,001 to 1,112 s each on 16 vCPUs (AMD EPYC).", "r²SCAN+rVV10 relaxation, perturbation theory with a field and Allen–Feldman sums in our DFT code, 3 runs (100 atoms): 1,100 to 1,235 s each on 16 vCPUs (AMD EPYC)."]}